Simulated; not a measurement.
{"formula": "W2N", "space_group": "P6_3/mmc", "property": "core-level shift in X-ray photoemission", "of": {"line": "W 4f", "reference": "tungsten, in space group 229"}, "method": {"name": "r²SCAN without spin–orbit coupling, with a core electron lifted to the Fermi level on one atom in a supercell of 54 atoms, and the valence electrons relaxed (ΔSCF). Our own script subtracts the reference crystal's result", "program": "VASP 6.6.1", "known_error": "In our tests on 43 lines of metals it missed the measured shifts by 0.3 eV on average, and Pd's and Pt's in intermetallics were about 0.6 too high."}, "notes": ["A positive shift is a higher binding energy than the reference's. The initial-state part is from the level's depth in the ground state, and the screening part is positive where the hole is screened less well than in the reference. Satellites, vibrations and surfaces are left out.", "The level's depth is from the crystal's own cell, and the screening part from two runs of the supercell with the same settings, with the hole and without. There the hole's atom is a species of its own, and the others may have softer PAW files.", "The reference was calculated at its measured structure."], "structure": {"cell": {"a": 2.85, "c": 10.33}, "sites": [["W", "4f", "1/3", "2/3", 0.6118], ["N", "2c", "1/3", "2/3", 0.25]], "relaxed_in": "r²SCAN", "starting_structure": "a calculated one from the Alexandria database"}, "values": {"binding_energy_from_the_fermi_level_eV": 31.44, "binding_energy_shift_eV": 0.04, "initial_state_part_eV": 0.18, "screening_part_eV": -0.14, "counted_from": "the Fermi level", "reference_counted_from": "the Fermi level"}, "ground_state": {"method": "r²SCAN", "program": "our DFT code", "energy_above_hull_meV_per_atom": 72, "magnetic_order": "none"}, "run_times": {"this_property": ["VASP, r²SCAN ground state with its core levels, 2 runs: 26 s (1 atom, 24×24×24 k-mesh) and 38 s (6 atoms, 1,445 k-points) on 16 vCPUs (AMD EPYC).", "VASP, r²SCAN ΔSCF core-level binding energy from a ground state and a core-hole run, 2 runs: 5.2 min (27 atoms, 4×4×4 k-mesh) and 14 min (54 atoms, 48 k-points) on 16 vCPUs.", "Together these used 5.3 vCPU-hours.", "Its runs, timed or not, include those on its reference."]}}